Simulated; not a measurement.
{"formula": "Zn2Ga8Al3", "space_group": "Cmmm", "property": "orbital make-up of the electronic states", "method": {"name": "r²SCAN, with Löwdin's projections of the states", "program": "our DFT code", "known_error": "In our tests on 61 crystals, our DFT code and VASP agreed within 0.05 eV on a centre and 1 point on a share nine times in ten, but another choice of orbitals often changes a share by 10 to 60% of itself, and typically moves a centre by 0.1 eV, or by 0.3 for an early metal's d and 0.7 for a metal's p."}, "notes": ["Our DFT code projects the states on free atoms' orbitals, made orthogonal by Löwdin's method, and our own script averages over energy, so counts and shares are approximate.", "A shell's centre is the mean energy of the middle 80% of its filled states, over all its element's atoms, and its marks are the means around their 10% and 90% points. Its count includes its share of the bonds, so a formally empty shell has one too.", "In our tests against measurement (in arXiv:1505.05245 and arXiv:2007.11150), r²SCAN put the d states of Zn and Cd 1.6 to 3.2 eV too high.", "Energies are from the Fermi level, and states are counted down to −17 eV. A shell may have gaps between its marks, so its centre is a mean and needn't be a level. Weight in a distant band can pull a mark far out, and the centre too.", "Densities of states are of both spins, and are converged to about 5%, except beside narrow peaks and in dips. Those at the Fermi level are averaged over about 0.1 eV, so beside a steep edge they take in its tail.", "The rest of the states lies in shells that aren't named, such as most elements' outer s, or in no orbital, as between the atoms. Most metals' empty p shells aren't projected on, so their neighbours' counts and shares take in part of that weight."], "values": {"filled_shells": {"Zn 3d": {"electrons_per_atom": 9.9, "centre_eV": -7.93, "lower_mark_eV": -8.2, "upper_mark_eV": -7.6}, "Ga 4s": {"electrons_per_atom": 1.3, "centre_eV": -5.74, "lower_mark_eV": -9.9, "upper_mark_eV": -1.2}, "Ga 4p": {"electrons_per_atom": 2.1, "centre_eV": -3.91, "lower_mark_eV": -8.8, "upper_mark_eV": -0.7}, "Al 3p": {"electrons_per_atom": 1.9, "centre_eV": -5.01, "lower_mark_eV": -9.6, "upper_mark_eV": -1.0}}, "states_at_the_fermi_level_per_eV_per_atom": 0.3, "mean_states_per_eV_per_atom_in_ranges_from_the_fermi_level": {"−1.5 to 0 eV": 0.34, "−0.3 to 0 eV": 0.32, "0 to 0.3 eV": 0.32, "0 to 1.5 eV": 0.36}, "shares_at_the_fermi_level_percent": {"Ga 4p": 53, "Ga 4s": 19, "Al 3p": 13, "Zn 3d": 1, "the rest": 14}, "states_at_the_fermi_level_per_eV_per_atom_of_its_element": {"Zn 3d": 0.014, "Ga 4s": 0.095, "Ga 4p": 0.26, "Al 3p": 0.17}}, "structure": {"cell": {"a": 8.333, "b": 13.962, "c": 4.034}, "sites": [["Zn", "4i", 0, 0.2639, 0], ["Ga", "4j", 0, 0.1435, 0.5], ["Ga", "4j", 0, 0.391, 0.5], ["Ga", "8p", 0.2444, 0.1364, 0], ["Al", "2a", 0, 0, 0], ["Al", "4h", 0.2351, 0, 0.5]], "relaxed_in": "r²SCAN", "starting_structure": "a calculated one from the Alexandria database"}, "ground_state": {"method": "r²SCAN", "program": "our DFT code", "energy_above_hull_meV_per_atom": 86, "magnetic_order": "none"}, "notes_on_the_results": {"notes": ["Within 1.5 eV of the Fermi level the density of states, per eV and atom and averaged over about 0.1 eV, is highest (0.42) at +1.45 eV. Within 1.5 eV of the Fermi level it is lowest (0.30) at the Fermi level.", "The remaining notes are on the crystal's structure and ground state.", "The crystal's relaxation began in space group C2/m with 13 atoms in the primitive cell, and ended within 0.03 Å of the higher symmetry of space group Cmmm."]}, "run_times": {"this_property": ["Our DFT code, r²SCAN single point with density of states (13 atoms, 225 k-points, 1,296-point k-mesh for the density of states): 70 s on 16 vCPUs (Intel Xeon)."]}}